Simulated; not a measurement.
{"formula": "ScPd4Ag", "space_group": "C2/m", "property": "Bader charges", "method": {"name": "r²SCAN, with Bader's analysis of the density", "program": "our DFT code", "known_error": "In our tests on over 100 crystals, our DFT code's and VASP's mean charges of an element differed by 0.01 e in the median, and by about 0.3 e at most, in perchlorates, where our DFT code's match a calculation with all the electrons."}, "notes": ["Sites are numbered by element in the order of the structure's list, and are given only where an element's atoms differ by 0.05 e or more.", "A Bader charge is not an oxidation state: in a salt it's usually smaller, and in an alloy it also counts how the atoms share the space.", "Our own script averages the atoms' charges, and gives any maximum of the density on a bond between two like atoms of a non-metal or metalloid to those atoms.", "Electrons between the atoms, as in an electride, count as an atom's unless the density has a maximum there."], "values": {"mean_charges_e": {"Sc": 1.66, "Pd": -0.4, "Ag": -0.05}, "charges_of_unlike_sites_e": {"Pd1": -0.45, "Pd2": -0.36}, "mean_basin_volumes_Å3": {"Sc": 10.0, "Pd": 17.3, "Ag": 16.2}}, "structure": {"cell": {"a": 9.021, "b": 3.887, "c": 5.73, "beta": 108.45}, "sites": [["Sc", "2a", 0, 0, 0], ["Pd", "4i", 0.3346, 0, 0.1683], ["Pd", "4i", 0.3349, 0, 0.6727], ["Ag", "2c", 0, 0, 0.5]], "relaxed_in": "r²SCAN", "starting_structure": "a calculated one from the Alexandria database"}, "ground_state": {"method": "r²SCAN", "program": "our DFT code", "energy_above_hull_meV_per_atom": 76, "magnetic_order": "none"}, "run_times": {"this_property": ["Our DFT code, r²SCAN single point with Bader charges (6 atoms, 972 k-points): 37 s on 4 vCPUs (AMD EPYC)."]}}